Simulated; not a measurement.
{"material": "amorphous SiO₂/largely crystalline HfO₂ with an oxide layer of 75% Eu and 25% Rb", "family": "dipole layers between amorphous silica and largely crystalline hafnia", "design": {"dopant": "Rb", "codopant": "Eu", "share": 75}, "added_cations_1e14_per_cm2": {"Eu": 5.44, "Rb": 1.81}, "method": "Learned potentials made this structure. NEP89 quenched the two films, and PET-MAD relaxed them, and then, with every mass set to 25 u, melted the middle of the stack at 5000 K, held it at 3200 K for 4.5 ps, cooled it to 1400 K in 9 ps and then to 100 K, and relaxed it. r²SCAN in VASP at 420 eV (PAW, Γ point, dipole correction) then relaxed it for up to 12 steps, towards 0.12 eV/Å. Atoms tagged 0 stayed where the potentials put them, and those tagged 2 moved as one body. A threshold shift is the vacuum step of a blank, which is the same stack with a layer of HfO₂, less this stack's. The learned potential is poor for open 4f shells, so it melted Y in place of Eu, and only the DFT relaxation tells the two apart. There Eu is trivalent, with its 4f electrons held in the core, so their levels are left out of the gap. Our DFT code has no PAW file of Eu, Gd or Yb with 4f in the core, so VASP calculated these cells. The undoped ones are our DFT code's.", "check_against_measurements": "This method missed its check: for six elements, differences between mean shifts were 0.32 V off, where 0.25 was allowed and predicting no change gives 0.44. That supports a large change's direction, and not its size. The other quantities are unchecked. No measured shift was compared for Eu. No measured shift was compared for Rb.", "limits": "There is no silicon channel, gate metal or fixed charge, and the layer was put at the interface by hand. The potentials have no explicit long-range electrostatics. PET-MAD's energies favour large dipoles more than r²SCAN's do, so it probably exaggerates differences between layers. The slab's free faces can set its gap. The melt's height is fixed by an assumed volume for each oxide, which the added thickness mostly repeats.", "note": "This is one small glass. Its step scatters from glass to glass by 0.6 to 1.2 V, depending on the layer, so only the mean of many is a prediction. A state's shares are of its weight inside VASP's PAW spheres, and another division would give other shares.", "zero_of_the_shifts": "The blank only adds HfO₂ to HfO₂, which should shift nothing, yet its vacuum step lies 0.26 ± 0.05 V from that of the stack with no layer, for an unknown cause. So the zero of these shifts is unsure by about that much, and those from the blank were mostly more negative than the measured ones.", "threshold_shift_of_all_cells_V": {"mean": -0.809, "standard_error": 0.083, "cells": 127, "mean_from_the_stack_with_no_layer": -0.547}, "r2SCAN": {"vacuum_step_hafnia_less_silica_eV": -1.487, "slab_gap_eV": 4.03, "highest_filled_state_shares": {"O": 0.9, "Si": 0.0, "Hf": 0.02, "Eu": 0.08, "Rb": 0.0}, "lowest_empty_state_shares": {"O": 0.14, "Si": 0.0, "Hf": 0.86, "Eu": 0.0, "Rb": 0.0}, "threshold_shift_V": -0.193, "largest_force_left_eV_per_angstrom": 0.515, "dopants": {"Eu": {"effective_coordination_number": 4.63, "oxygen_bond_angstrom": 2.269, "share_of_its_oxygens_on_Si": 0.48, "share_of_its_oxygens_on_Hf": 0.43}, "Rb": {"effective_coordination_number": 7.88, "oxygen_bond_angstrom": 2.984, "share_of_its_oxygens_on_Si": 0.56, "share_of_its_oxygens_on_Hf": 0.38}}, "Si_O_Si_bridges": 43, "oxygens_on_one_Si": 10, "O_O_bonds": 0}, "structure_from_the_learned_potentials": {"cell_angstrom": [10.5, 10.5, 29.0], "elements": "O O Si O O Si O Si Si O O O Si O O O O O O O O O O Si O O O O O Si Si O Si Si O O O O Si O O O O Si Si O Si Si Si O O Si Si O Si O O O Si O O O Si O Si O O Si O O O Si O O Hf O O O Hf O Hf O O O O O O Hf O O Hf O O O O O Hf O Hf O Hf O Hf O Hf Hf O Hf Hf Hf O Hf O O Hf O O Hf O Hf O Hf O O O O O O O O Hf Hf O Hf O O O O Hf O Hf O O O Eu O O O O Eu O Rb O O Eu Eu O Eu Eu O Rb O", "tags": "101110010000011110111100011001100101111000100010100000101101001000011010121221211211122112111121122211222212222121212122112212211112111222211212111111111111111111", "positions_angstrom": [[6.35, 7.618, 10.962], [4.267, 9.809, 8.616], [2.273, 2.709, 10.363], [0.964, 2.675, 16.131], [0.865, 2.37, 11.182], [1.011, 0.326, 6.568], [6.202, 9.382, 6.695], [7.924, 0.197, 11.923], [4.406, 6.244, 7.037], [1.91, 1.123, 5.467], [3.037, 5.492, 7.428], [6.726, 3.792, 5.008], [10.164, 8.204, 6.456], [1.132, 6.566, 9.911], [9.429, 0.82, 12.335], [1.793, 10.225, 12.981], [8.877, 3.227, 11.383], [7.624, 4.59, 7.426], [2.157, 9.525, 10.311], [7.267, 10.158, 13.264], [3.447, 3.055, 11.364], [2.818, 1.382, 9.619], [8.337, 10.475, 7.686], [10.288, 6.881, 8.997], [7.386, 8.302, 8.734], [1.943, 3.835, 9.197], [8.292, 9.415, 10.979], [5.408, 3.419, 7.289], [9.9, 5.67, 7.991], [2.433, 9.244, 11.888], [4.914, 7.658, 11.756], [10.489, 1.35, 7.274], [3.357, 1.663, 5.994], [2.113, 6.484, 11.265], [8.288, 2.269, 6.354], [1.918, 5.226, 12.212], [3.792, 6.662, 11.07], [7.214, 6.276, 14.851], [7.754, 8.075, 10.257], [9.252, 4.658, 5.504], [2.946, 2.609, 7.275], [0.332, 9.541, 5.843], [4.102, 9.077, 11.956], [2.288, 4.052, 7.603], [7.985, 3.82, 6.036], [8.599, 2.178, 8.99], [7.773, 2.665, 10.288], [4.647, 9.438, 7.075], [2.806, 10.384, 9.115], [0.233, 6.815, 5.821], [1.908, 10.267, 7.793], [6.268, 4.406, 8.279], [8.918, 1.454, 7.592], [4.84, 5.424, 5.671], [10.075, 3.015, 15.286], [10.433, 8.205, 8.07], [1.706, 7.811, 12.139], [6.664, 3.75, 9.734], [7.622, 9.087, 7.349], [9.054, 7.052, 10.139], [4.16, 0.255, 6.222], [5.475, 5.844, 8.246], [10.07, 2.334, 12.128], [4.175, 7.852, 6.828], [10.364, 5.351, 6.459], [8.543, 8.26, 6.296], [1.026, 4.237, 6.602], [5.846, 5.909, 14.089], [5.403, 7.346, 13.305], [4.233, 2.712, 5.078], [7.152, 1.353, 11.048], [5.255, 3.833, 5.693], [0.838, 10.37, 15.87], [6.657, 0.889, 23.932], [5.414, 0.807, 18.334], [6.66, 4.388, 23.942], [1.406, 0.886, 23.933], [7.325, 1.732, 18.603], [2.702, 9.629, 23.564], [5.74, 7.83, 16.606], [8.946, 6.027, 19.811], [9.427, 2.636, 22.173], [4.462, 0.988, 20.268], [2.957, 0.986, 16.937], [3.493, 2.612, 14.758], [9.099, 7.888, 23.985], [6.705, 6.135, 21.98], [3.534, 2.906, 19.987], [9.637, 10.262, 18.114], [6.702, 9.638, 21.975], [0.961, 0.909, 17.68], [9.991, 2.61, 18.325], [5.004, 7.829, 20.424], [4.478, 6.41, 18.31], [6.706, 2.645, 21.978], [1.685, 10.457, 19.247], [8.723, 2.728, 19.86], [1.454, 6.132, 21.98], [2.704, 2.632, 23.566], [6.658, 7.89, 23.934], [5.945, 7.947, 18.554], [10.228, 4.338, 20.32], [7.953, 9.635, 23.559], [4.174, 9.631, 22.173], [0.04, 0.886, 22.459], [7.954, 2.634, 23.563], [4.4, 9.518, 18.47], [7.954, 6.135, 23.566], [2.703, 6.13, 23.568], [0.039, 7.885, 22.46], [3.847, 7.882, 23.99], [3.052, 3.024, 16.636], [3.852, 4.381, 23.992], [6.132, 0.473, 16.477], [5.288, 7.883, 22.463], [9.689, 7.927, 20.357], [4.176, 6.133, 22.18], [8.848, 9.669, 19.868], [1.406, 7.882, 23.936], [0.043, 4.386, 22.463], [4.786, 4.385, 20.413], [3.136, 9.499, 20.067], [9.098, 0.883, 23.984], [9.425, 9.636, 22.167], [7.7, 6.985, 18.521], [3.846, 0.877, 23.986], [1.456, 2.642, 21.979], [7.032, 9.721, 18.932], [2.32, 4.644, 19.812], [10.077, 5.861, 18.152], [3.59, 6.186, 20.061], [5.293, 4.385, 22.467], [7.737, 4.435, 19.731], [0.837, 4.285, 18.439], [9.523, 0.901, 20.511], [4.179, 2.635, 22.179], [1.452, 9.633, 21.976], [9.102, 4.384, 23.986], [5.288, 0.883, 22.46], [10.189, 7.578, 14.841], [8.147, 0.544, 16.922], [1.409, 4.385, 23.941], [9.5, 4.465, 15.636], [9.426, 6.135, 22.176], [10.003, 9.581, 14.394], [9.05, 1.766, 15.658], [10.37, 2.897, 13.635], [5.771, 4.735, 13.017], [2.378, 7.731, 19.827], [3.66, 7.104, 16.348], [8.251, 9.392, 15.815], [9.563, 5.712, 12.76], [3.875, 9.009, 15.172], [4.557, 2.721, 18.158], [2.789, 0.3, 14.878], [8.975, 6.581, 16.191], [2.293, 4.875, 17.056], [6.114, 9.15, 14.922], [3.666, 4.131, 13.102], [4.521, 5.616, 15.063], [6.538, 4.393, 17.276], [2.016, 2.552, 18.597]]}, "structure_after_r2SCAN": {"cell_angstrom": [10.5, 10.5, 29.0], "elements": "O O Si O O Si O Si Si O O O Si O O O O O O O O O O Si O O O O O Si Si O Si Si O O O O Si O O O O Si Si O Si Si Si O O Si Si O Si O O O Si O O O Si O Si O O Si O O O Si O O Hf O O O Hf O Hf O O O O O O Hf O O Hf O O O O O Hf O Hf O Hf O Hf O Hf Hf O Hf Hf Hf O Hf O O Hf O O Hf O Hf O Hf O O O O O O O O Hf Hf O Hf O O O O Hf O Hf O O O Eu O O O O Eu O Rb O O Eu Eu O Eu Eu O Rb O", "tags": "101110010000011110111100011001100101111000100010100000101101001000011010121221211211122112111121122211222212222121212122112212211112111222211212111111111111111111", "positions_angstrom": [[6.386, 7.78, 10.992], [4.267, 9.809, 8.616], [2.364, 2.76, 10.318], [1.018, 2.943, 15.931], [1.007, 2.515, 11.209], [1.011, 0.326, 6.568], [6.202, 9.382, 6.695], [8.085, 0.303, 11.812], [4.406, 6.244, 7.037], [1.91, 1.123, 5.467], [3.037, 5.492, 7.428], [6.726, 3.792, 5.008], [10.164, 8.204, 6.456], [1.151, 6.628, 9.878], [9.571, 0.97, 12.153], [1.774, 10.362, 12.897], [8.957, 3.372, 11.272], [7.624, 4.59, 7.426], [2.109, 9.524, 10.271], [7.587, 10.258, 13.214], [3.644, 3.125, 11.172], [2.809, 1.381, 9.614], [8.337, 10.475, 7.686], [10.288, 6.881, 8.997], [7.386, 8.302, 8.734], [1.945, 3.864, 9.179], [8.371, 9.527, 10.846], [5.408, 3.419, 7.289], [9.9, 5.67, 7.991], [2.415, 9.332, 11.856], [4.898, 7.802, 11.675], [10.489, 1.35, 7.274], [3.357, 1.663, 5.994], [2.138, 6.576, 11.207], [8.288, 2.269, 6.354], [1.958, 5.285, 12.107], [3.815, 6.772, 10.98], [7.281, 6.684, 14.623], [7.797, 8.14, 10.247], [9.252, 4.658, 5.504], [2.946, 2.609, 7.275], [0.332, 9.541, 5.843], [4.097, 9.228, 11.856], [2.288, 4.052, 7.603], [7.985, 3.82, 6.036], [8.599, 2.178, 8.99], [7.811, 2.75, 10.271], [4.647, 9.438, 7.075], [2.804, 10.386, 9.108], [0.233, 6.815, 5.821], [1.908, 10.267, 7.793], [6.268, 4.406, 8.279], [8.918, 1.454, 7.592], [4.84, 5.424, 5.671], [10.066, 3.268, 15.185], [10.433, 8.205, 8.07], [1.769, 7.867, 12.147], [6.672, 3.794, 9.736], [7.622, 9.087, 7.349], [9.066, 7.082, 10.143], [4.16, 0.255, 6.222], [5.475, 5.844, 8.246], [10.148, 2.513, 12.039], [4.175, 7.852, 6.828], [10.364, 5.351, 6.459], [8.543, 8.26, 6.296], [1.026, 4.237, 6.602], [5.938, 6.111, 13.97], [5.267, 7.475, 13.238], [4.233, 2.712, 5.078], [7.197, 1.46, 11.071], [5.255, 3.833, 5.693], [0.963, 10.716, 15.841], [6.633, 1.388, 23.668], [5.14, 1.297, 17.897], [6.636, 4.887, 23.677], [1.382, 1.386, 23.668], [7.268, 2.195, 18.301], [2.677, 10.128, 23.299], [5.773, 8.043, 16.433], [8.931, 6.49, 19.642], [9.403, 3.135, 21.908], [4.432, 1.497, 19.952], [3.233, 1.434, 16.83], [3.498, 2.929, 14.572], [9.075, 8.387, 23.72], [6.681, 6.634, 21.716], [3.537, 3.421, 19.705], [9.652, 10.727, 17.997], [6.678, 10.137, 21.71], [0.889, 1.356, 17.529], [9.991, 3.07, 18.132], [4.964, 8.331, 20.192], [4.383, 6.89, 18.137], [6.682, 3.144, 21.714], [1.738, 10.998, 19.056], [8.623, 3.152, 19.576], [1.43, 6.632, 21.716], [2.68, 3.131, 23.302], [6.634, 8.389, 23.669], [5.897, 8.401, 18.342], [10.232, 4.826, 20.088], [7.929, 10.134, 23.294], [4.15, 10.13, 21.908], [0.016, 1.385, 22.194], [7.93, 3.133, 23.298], [4.388, 9.946, 18.231], [7.93, 6.634, 23.301], [2.679, 6.629, 23.303], [0.015, 8.384, 22.195], [3.823, 8.381, 23.726], [3.035, 3.497, 16.408], [3.828, 4.88, 23.728], [6.107, 0.784, 16.194], [5.264, 8.382, 22.198], [9.7, 8.402, 20.138], [4.152, 6.632, 21.915], [8.801, 10.112, 19.697], [1.382, 8.381, 23.671], [0.019, 4.885, 22.198], [4.742, 4.906, 20.185], [3.159, 9.99, 19.851], [9.074, 1.382, 23.719], [9.401, 10.136, 21.902], [7.636, 7.439, 18.456], [3.822, 1.376, 23.721], [1.432, 3.141, 21.715], [7.092, 10.13, 18.603], [2.3, 5.132, 19.526], [10.048, 6.332, 17.975], [3.501, 6.685, 19.869], [5.269, 4.884, 22.202], [7.741, 4.893, 19.554], [0.778, 4.738, 18.231], [9.424, 1.385, 20.292], [4.155, 3.134, 21.914], [1.428, 10.132, 21.712], [9.078, 4.883, 23.722], [5.264, 1.382, 22.196], [10.266, 7.942, 14.657], [8.049, 0.806, 16.835], [1.385, 4.884, 23.676], [9.511, 4.722, 15.536], [9.402, 6.634, 21.912], [10.022, 9.994, 14.294], [9.114, 1.965, 15.584], [10.35, 3.079, 13.544], [5.999, 4.957, 12.878], [2.344, 8.257, 19.655], [3.605, 7.324, 16.102], [8.281, 9.578, 15.83], [9.621, 5.886, 12.768], [3.897, 9.289, 14.989], [4.536, 3.326, 17.896], [2.856, 0.643, 14.742], [8.959, 7.112, 16.075], [2.215, 5.313, 16.764], [6.156, 9.343, 14.741], [3.847, 4.319, 12.886], [4.686, 5.714, 14.999], [6.588, 4.874, 17.09], [2.017, 3.031, 18.313]]}, "run_times": ["melt and quench of 2 cells with the learned potential PET-MAD, 64 runs (162 atoms): 2,958 to 5,435 s each on 4 vCPUs (AMD EPYC, Intel Xeon).", "r²SCAN relaxation in VASP, 127 runs (162 atoms): 1,085 to 6,194 s each on 16 vCPUs (AMD EPYC, Intel Xeon).", "HSE06 single point in VASP, 4 runs (162 atoms): 1,265 to 1,934 s each on 16 vCPUs (AMD EPYC, Intel Xeon)."]}